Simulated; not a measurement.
{"material": "amorphous HfO₂ on 4H-SiC", "family": "amorphous insulators on GaN and silicon carbide", "design": {"channel": "4H-SiC", "host": "Hf", "guest": null, "share": 0.3, "nitrogen": 0}, "what": "one cell of amorphous HfO₂", "formula": "Hf33O66", "method": "Quenched from the melt with the learned potential PET-MAD, which also gave the vibrations, and relaxed with its cell in r²SCAN (our DFT code). The gap with vibrations is from one snapshot, so its difference from the gap at rest is noisy. A gap is at Γ. It passes over one filled level for every 20 anions, and up to as many empty ones that are spread over fewer than ten atoms. The optical permittivity is from r²SCAN in VASP.", "check_against_measurements": {"summary": "Barriers for holes were compared with 18 photoemission values from three groups, mostly of simple oxides on GaN. A change of insulator within one group's values was 0.63 eV off, against 1.03 eV for predicting no change, but among the metal oxides alone it was hardly better than predicting no change. Barriers for electrons failed the same check (1.6 eV off, no better than no change), and oxynitrides, the interface's own dipole and the other properties are unchecked.", "properties": {"barrier for holes": {"bar": "missed, with an error in a change of 0.63 eV, where 0.5 was allowed and predicting no change gives 1.03", "least_change_taken_as_resolved": "0.65 eV"}}, "failed": {"barrier for electrons": "an error in a change of 1.63 eV, against a bar of 0.50 and 1.60 for predicting no change"}}, "caveats": ["The hybrid's gaps of these glasses can miss those of real films by about 2 eV either way. Silica's is 9.9 eV against a measured 8.9 (Afanas'ev and Stesmans, 2000), and MgO's barriers on GaN are 2.3 eV for holes and 0.1 for electrons, against a measured 1.2 and 2.8 (Supardan and colleagues, 2019)."], "caution": "Some of these results are doubtful; see the notes after them.", "quench_ps": 13.8, "partly_crystallised": false, "density_g_cm3": 9.299, "optical_permittivity_zz": 4.263, "gap_ev": {"r2scan": 4.5, "hse06": 5.603, "dielectric_dependent_pbe0": 6.218, "dielectric_dependent_pbe0_with_vibrations": 5.909}, "cations": {"Hf": {"anions_around": 6.515, "median_bond_angstrom": 2.102}}, "largest_force_left_ev_angstrom": 0.034, "structure_from_learned_potential": {"lattice_angstrom": [[10.801, 0.0, 0.0], [0.0, 10.801, 0.0], [0.0, 0.0, 10.801]], "sites_fractional": [["O", 0.1784, 0.8165, 0.1488], ["Hf", 0.0595, 0.1569, 0.0774], ["O", 0.2005, 0.7951, 0.4121], ["O", 0.7386, 0.9039, 0.2833], ["Hf", 0.5648, 0.7137, 0.5985], ["Hf", 0.237, 0.0032, 0.8601], ["O", 0.6277, 0.7402, 0.4118], ["Hf", 0.0322, 0.2079, 0.368], ["O", 0.7718, 0.4621, 0.8894], ["O", 0.1767, 0.0982, 0.2248], ["Hf", 0.0796, 0.6935, 0.7412], ["O", 0.1361, 0.3634, 0.6438], ["O", 0.3809, 0.3601, 0.5716], ["O", 0.6407, 0.4227, 0.3111], ["O", 0.3703, 0.9671, 0.9976], ["Hf", 0.6807, 0.5094, 0.0439], ["Hf", 0.4117, 0.5663, 0.8569], ["Hf", 0.7912, 0.0885, 0.2148], ["O", 0.8611, 0.4911, 0.1455], ["Hf", 0.2508, 0.4974, 0.585], ["O", 0.2019, 0.1767, 0.9599], ["O", 0.5774, 0.2155, 0.6319], ["O", 0.5158, 0.5445, 0.5061], ["Hf", 0.7211, 0.7942, 0.1128], ["O", 0.5802, 0.0077, 0.4824], ["O", 0.1006, 0.8554, 0.6372], ["O", 0.5044, 0.4666, 0.988], ["O", 0.4972, 0.2399, 0.3725], ["O", 0.8949, 0.7733, 0.807], ["O", 0.8662, 0.1397, 0.0528], ["O", 0.4176, 0.7287, 0.2726], ["O", 0.6214, 0.8714, 0.6971], ["Hf", 0.0346, 0.4791, 0.0616], ["O", 0.8341, 0.2395, 0.3088], ["O", 0.0651, 0.3116, 0.1987], ["O", 0.496, 0.2162, 0.0129], ["O", 0.721, 0.9474, 0.0034], ["O", 0.8834, 0.6107, 0.3914], ["O", 0.0532, 0.6206, 0.9407], ["Hf", 0.5178, 0.042, 0.6601], ["Hf", 0.2792, 0.2322, 0.6703], ["Hf", 0.5383, 0.2951, 0.1921], ["Hf", 0.5218, 0.5874, 0.3215], ["O", 0.3725, 0.153, 0.8052], ["O", 0.7084, 0.6867, 0.9518], ["O", 0.9382, 0.5385, 0.7205], ["Hf", 0.0815, 0.6479, 0.3854], ["O", 0.6943, 0.3245, 0.0745], ["Hf", 0.1215, 0.9274, 0.2985], ["Hf", 0.3381, 0.2987, 0.9662], ["O", 0.4292, 0.8197, 0.5167], ["O", 0.3309, 0.3972, 0.8097], ["O", 0.0939, 0.6129, 0.5674], ["O", 0.6122, 0.0556, 0.8348], ["O", 0.3497, 0.0984, 0.5458], ["O", 0.1055, 0.5577, 0.2192], ["O", 0.7507, 0.6836, 0.6042], ["Hf", 0.816, 0.7873, 0.4328], ["Hf", 0.5437, 0.039, 0.0108], ["O", 0.349, 0.2532, 0.185], ["O", 0.9822, 0.8099, 0.3437], ["O", 0.9003, 0.792, 0.1047], ["Hf", 0.7573, 0.9227, 0.819], ["O", 0.0732, 0.9879, 0.991], ["O", 0.5621, 0.6085, 0.7562], ["O", 0.3559, 0.9653, 0.3114], ["O", 0.9626, 0.1866, 0.5424], ["Hf", 0.9891, 0.0215, 0.6261], ["Hf", 0.9305, 0.3718, 0.6147], ["O", 0.4219, 0.4619, 0.233], ["O", 0.2472, 0.5334, 0.4035], ["O", 0.8598, 0.9184, 0.5462], ["O", 0.2704, 0.6222, 0.7267], ["O", 0.7613, 0.3987, 0.5224], ["Hf", 0.8318, 0.4374, 0.3331], ["O", 0.9891, 0.3914, 0.4247], ["Hf", 0.3653, 0.8094, 0.114], ["O", 0.3534, 0.9306, 0.7215], ["Hf", 0.7836, 0.6203, 0.7792], ["O", 0.967, 0.0474, 0.2632], ["O", 0.8487, 0.2787, 0.7459], ["O", 0.6047, 0.1103, 0.1882], ["O", 0.3771, 0.6919, 0.9828], ["O", 0.5406, 0.8815, 0.1401], ["Hf", 0.3305, 0.1472, 0.3468], ["Hf", 0.5297, 0.8958, 0.3531], ["Hf", 0.2645, 0.9113, 0.5545], ["Hf", 0.8204, 0.2797, 0.9218], ["O", 0.8858, 0.0363, 0.7778], ["Hf", 0.5701, 0.3472, 0.5117], ["O", 0.9922, 0.3207, 0.9664], ["O", 0.15, 0.0935, 0.7135], ["O", 0.1653, 0.8208, 0.8591], ["O", 0.2258, 0.4273, 0.0542], ["O", 0.6466, 0.6353, 0.1842], ["Hf", 0.0535, 0.8025, 0.0111], ["O", 0.2092, 0.2799, 0.3945], ["Hf", 0.2386, 0.4144, 0.2511], ["O", 0.1326, 0.0333, 0.4575]]}, "structure_after_r2scan": {"lattice_angstrom": [[10.706, -0.16, 0.021], [-0.16, 10.579, -0.614], [0.021, -0.614, 10.99]], "sites_fractional": [["O", 0.1589, 0.8413, 0.1308], ["Hf", 0.0477, 0.164, 0.0468], ["O", 0.1727, 0.8018, 0.3937], ["O", 0.7094, 0.8874, 0.2864], ["Hf", 0.5415, 0.7157, 0.6183], ["Hf", 0.2399, 0.0018, 0.8592], ["O", 0.628, 0.7389, 0.4367], ["Hf", 0.0444, 0.2201, 0.3577], ["O", 0.7581, 0.4243, 0.8721], ["O", 0.0324, 0.0782, 0.2056], ["Hf", 0.0464, 0.7316, 0.7042], ["O", 0.1505, 0.3921, 0.6348], ["O", 0.3902, 0.3492, 0.5765], ["O", 0.6439, 0.4217, 0.3269], ["O", 0.3715, 0.9552, 0.9811], ["Hf", 0.6742, 0.4854, 0.0384], ["Hf", 0.4149, 0.5662, 0.8495], ["Hf", 0.8222, 0.0611, 0.2148], ["O", 0.8786, 0.4886, 0.1812], ["Hf", 0.2888, 0.5053, 0.5547], ["O", 0.2191, 0.1772, 0.9663], ["O", 0.5979, 0.2383, 0.6497], ["O", 0.5231, 0.5388, 0.5107], ["Hf", 0.7041, 0.7902, 0.1047], ["O", 0.5712, 0.0117, 0.4978], ["O", 0.0678, 0.8874, 0.6148], ["O", 0.5077, 0.4541, 0.9563], ["O", 0.5253, 0.2253, 0.3842], ["O", 0.8993, 0.7829, 0.8293], ["O", 0.8578, 0.1254, 0.0472], ["O", 0.4227, 0.7249, 0.2581], ["O", 0.5711, 0.8961, 0.7097], ["Hf", 0.0382, 0.4727, 0.0813], ["O", 0.8531, 0.2397, 0.3056], ["O", 0.0892, 0.3058, 0.1908], ["O", 0.4916, 0.1991, 0.0283], ["O", 0.6841, 0.8822, 0.946], ["O", 0.8702, 0.6274, 0.4408], ["O", 0.0272, 0.6205, 0.9927], ["Hf", 0.5157, 0.0736, 0.6713], ["Hf", 0.2671, 0.2539, 0.683], ["Hf", 0.5564, 0.2681, 0.203], ["Hf", 0.5145, 0.5815, 0.3228], ["O", 0.382, 0.1637, 0.8], ["O", 0.7561, 0.6495, 0.978], ["O", 0.9401, 0.5577, 0.7114], ["Hf", 0.0606, 0.6383, 0.3887], ["O", 0.6991, 0.3136, 0.0749], ["Hf", 0.0726, 0.9141, 0.2901], ["Hf", 0.3627, 0.3058, 0.9622], ["O", 0.4106, 0.8117, 0.5038], ["O", 0.3128, 0.4008, 0.8164], ["O", 0.1372, 0.6315, 0.5598], ["O", 0.6473, 0.0926, 0.8463], ["O", 0.3475, 0.1025, 0.56], ["O", 0.1309, 0.5502, 0.2394], ["O", 0.7312, 0.7259, 0.67], ["Hf", 0.8121, 0.8218, 0.4288], ["Hf", 0.554, 0.0203, 0.0009], ["O", 0.3578, 0.2254, 0.215], ["O", 0.9565, 0.765, 0.3078], ["O", 0.8814, 0.8765, 0.1106], ["Hf", 0.7524, 0.9101, 0.7761], ["O", 0.076, 0.9875, 0.9551], ["O", 0.5809, 0.5993, 0.772], ["O", 0.3748, 0.9747, 0.2969], ["O", 0.9882, 0.2014, 0.5277], ["Hf", 0.9653, 0.0747, 0.651], ["Hf", 0.9507, 0.382, 0.6132], ["O", 0.4565, 0.4379, 0.1914], ["O", 0.3261, 0.5323, 0.381], ["O", 0.8268, 0.9366, 0.593], ["O", 0.3654, 0.6302, 0.6848], ["O", 0.7748, 0.4001, 0.536], ["Hf", 0.8307, 0.441, 0.3478], ["O", 0.0032, 0.4202, 0.4262], ["Hf", 0.3521, 0.8167, 0.1204], ["O", 0.3197, 0.9246, 0.7062], ["Hf", 0.7754, 0.6042, 0.798], ["O", 0.9091, 0.9912, 0.3692], ["O", 0.8925, 0.2582, 0.7287], ["O", 0.6396, 0.092, 0.1691], ["O", 0.3641, 0.6849, 0.9855], ["O", 0.5356, 0.8736, 0.1204], ["Hf", 0.3436, 0.152, 0.3764], ["Hf", 0.5237, 0.8868, 0.3642], ["Hf", 0.2543, 0.9184, 0.5388], ["Hf", 0.8049, 0.233, 0.8973], ["O", 0.8825, 0.054, 0.8114], ["Hf", 0.5861, 0.3527, 0.523], ["O", 0.9773, 0.3142, 0.9675], ["O", 0.1403, 0.1149, 0.7213], ["O", 0.1525, 0.7888, 0.8402], ["O", 0.2393, 0.4224, 0.057], ["O", 0.6436, 0.6288, 0.1814], ["Hf", 0.0214, 0.8072, 0.9913], ["O", 0.2193, 0.3009, 0.3942], ["Hf", 0.2651, 0.4022, 0.2391], ["O", 0.1641, 0.0563, 0.4065]]}, "notes_on_the_results": {"known_limit": "Against 12 measured cases on GaN and SiC, ten of this method's conduction edges were within about 0.8 eV, as often high as low. MgO's was about 3 eV too low, and that of an oxide of Al and Ti 1.5 eV too high. So a change in the barrier for electrons between insulators was no better than predicting none. "}, "run_times": ["r²SCAN and HSE06 on the channel's crystal in our DFT code (8 atoms): 8 s on 16 vCPUs (Intel Xeon).", "melt, quench and vibrations of the glass with PET-MAD, 6 runs (99 atoms): 858 to 1,550 s each on 4 vCPUs (AMD EPYC, Intel Xeon).", "r²SCAN relaxation of the glass in our DFT code, 6 runs (99 atoms): 121 to 575 s each on 16 vCPUs (AMD EPYC, Intel Xeon).", "levels of the glass in our DFT code, once with HSE06 and twice with dielectric-dependent PBE0, 6 runs (99 atoms): 457 to 883 s each on 16 vCPUs (AMD EPYC, Intel Xeon).", "melt and quench of the insulator on the channel with PET-MAD, 10 runs (273 atoms): 792 to 1,488 s each on 16 vCPUs (AMD EPYC, Intel Xeon).", "r²SCAN relaxation of the stack in our DFT code, 10 runs (369 atoms): 219 to 499 s each on 16 vCPUs (AMD EPYC)."]}